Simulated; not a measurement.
{"step": "CH3OH* → CH3O* + H*", "face": "CoSi(100)", "about": "Part of a network of reactions for the thermal atomic layer deposition of CoSi on itself. The slab was cut from the crystal at rev-vdW-DF2's lattice (a = 4.419 Å), and is 7.5 Å thick, with its lowest 50% of atoms held and Co and Si outermost. In rev-vdW-DF2 it had the lowest surface energy, by only 1 to 3%, of 29 endings of 6 low-index faces that aren't polar, each in its smallest cell, at chemical potentials midway between those of the film's equilibria with its two neighbouring solids. In rev-vdW-DF2's tests of this slab with Cl, CO and an adatom, a finer k-mesh than the energies' moved an energy of adsorption by up to 0.008 eV (0.5%), a wider cell (where the site was the same) by 0.005 eV (0.3%), and more held layers by 0.01 eV (0.7%), where the percentages are of those energies' mean size. The clean slab has no moment in rev-vdW-DF2, but r²SCAN+rVV10 has a magnetic state that is 20 meV an atom lower, which isn't used.", "method": "Plane-wave PAW DFT in our DFT code. rev-vdW-DF2 made the structures and vibrations, from starts that learned potentials proposed, and r²SCAN+rVV10, optB88-vdW and RPBE are single points on those structures. optB88-vdW is close kin to rev-vdW-DF2, so their agreement shows little, and RPBE has no dispersion, so it binds large fragments too weakly. A star marks what is adsorbed. Each fragment is alone in its cell on a clean face, where a film that grows is crowded and rough. Energies are electronic, with no zero-point energy unless they say so. The slab is Co48Si48, with its lowest 48 atoms held, in a cell of 1.17 nm² by 25 Å, with a dipole correction. Its k-mesh is 2×2 shifted for structures and 3×3 for energies, which are extrapolated from a Gaussian smearing of 0.2 eV. Each energy had a search for lower electronic states. rev-vdW-DF2's also tested for a magnet, and the other methods have spin only where it found one. Wavenumbers are with the slab held still, so by the reduced mass the stretch of a bond to one of its atoms is too low, by up to about half where that atom is much the lighter. Reactants and products are each at their lowest found, and apart, from runs that aren't among those timed here. Free molecules and solids were relaxed in rev-vdW-DF2 too, in cells and meshes of their own, and each method has one cutoff for them and the slab. Atoms count as bonded within 1.22 times the sum of their covalent radii plus 0.1 Å, and hollows of different stacking aren't told apart.", "search": "The learned potential PET-MAD began 18 scans and 40 guesses with the bonds half made, and refined the lowest, which it also tried at 24 other places. Another learned potential climbed from 32 copies of the lowest tops. DFT tried 4 of the lowest paths, and a lower one may exist. Moves between sites and conformers are taken to be faster than the step. One calculator jumped between all these structures, which is the likely cause of any warning on its trajectory's energy.", "known_errors": ["Against 15 barriers of small molecules on Ru, Rh, Ir and NiAl, derived from measurements (three are those of functionals that match molecular beams, one of them RPBE), the mean absolute error was 0.41 eV (46% of the mean size) in rev-vdW-DF2, 0.50 (55%) in r²SCAN+rVV10, 0.35 (39%) in optB88-vdW and 0.16 (18%) in RPBE. On average rev-vdW-DF2 put the 7 from the gas 0.56 eV (77%) too low, the 5 splittings on the surface 0.29 eV (31%) too low and the 3 recombinations 0.28 eV (22%) too high. In rev-vdW-DF2, 29 differences between them of over 0.2 eV (0.87 on average) were 58% off, and 86% had the right sign. So rev-vdW-DF2 missed our pass mark (0.2 eV and 25%, with differences under 50% off and 85% right in sign). RPBE met it. Trends between faces are barely tested. No measured case had a halogen, a precursor or a large ligand, or was on Mo or a silicide.", "A random 162 steps were searched again on PET-MAD alone, about three times as hard and from another seed. In rev-vdW-DF2 its top was over 0.1 eV lower (about 14% of a typical barrier) in 24, and that much higher in 11. Only 10 of the lower ones were converged saddles that lead to the products, and those were at most 0.5 eV lower.", "As a test of the program alone, VASP made r²SCAN+rVV10 single points on the same structures for 1099 steps of smaller fragments without spin. Its barriers differed from our DFT code's by a mean 0.004 eV (0.6% of their mean size), and by at most 0.03."], "outcome": "The top is a saddle that was converged on DFT's forces, with a negative curvature along its mode. DFT relaxations from its two sides gave the structures before and after it. Those could stop at 0.05 eV/Å, so either may be a shelf and no true minimum.", "top_above_the_reactants_eV": {"rev-vdW-DF2": 0.76, "r²SCAN+rVV10": 0.86, "optB88-vdW": 0.81, "RPBE": 0.89, "range": "0.13 eV, 16% of their mean size (0.10 eV without RPBE)"}, "top_above_the_free_molecule_eV": {"rev-vdW-DF2": -0.07, "r²SCAN+rVV10": -0.14, "optB88-vdW": -0.04, "RPBE": 0.62, "range": "0.76 eV, 349% of their mean size (0.10 eV without RPBE)", "signs": "differ, but only by RPBE's"}, "reaction_energy_eV": {"rev-vdW-DF2": -0.44, "r²SCAN+rVV10": -0.45, "optB88-vdW": -0.46, "RPBE": -0.35, "range": "0.11 eV, 26% of their mean size (0.02 eV without RPBE)", "signs": "agree"}, "rates": {"about": "By transition-state theory, at kT/h over the highest in free energy of the top and the two sides, with no tunnelling, diffusion or count of equivalent paths. Where two fragments meet, a constant is per site, and is to be multiplied by both coverages. The adsorbate's atoms vibrate harmonically on a rigid slab, with imaginary modes and those under 50 cm⁻¹ raised to that, which understates the entropy of what is loosely bound.", "°C": [200, 300, 400], "forward": {"rev-vdW-DF2_zero_point_change_to_the_top_eV": -0.21, "rev-vdW-DF2_prefactor_over_the_top_at_300_°C_per_s": "2.3e+12", "log10_rate_constant_per_s": {"rev-vdW-DF2": [6.5, 7.5, 8.3], "r²SCAN+rVV10": [5.4, 6.6, 7.5], "optB88-vdW": [5.9, 7.0, 7.9], "RPBE": [5.1, 6.4, 7.3], "range": [1.4, 1.1, 1.0], "range_without_RPBE": [1.1, 0.9, 0.8]}}, "backward": {"rev-vdW-DF2_zero_point_change_to_the_top_eV": -0.07, "rev-vdW-DF2_prefactor_over_the_top_at_300_°C_per_s": "1.8e+13", "log10_rate_constant_per_s": {"rev-vdW-DF2": [1.2, 3.3, 4.9], "r²SCAN+rVV10": [0.0, 2.4, 4.0], "optB88-vdW": [0.4, 2.7, 4.3], "RPBE": [0.8, 3.0, 4.6], "range": [1.2, 0.9, 0.9], "range_without_RPBE": [1.2, 0.9, 0.9]}}, "from_the_gas": {"about": "Of an ideal gas that is trapped at every collision, and then either leaves or takes this step, on 15 sites a nm².", "collisions_per_site_and_s_at_10_Pa": [14000.0, 13000.0, 12000.0], "log10_chance_per_collision": {"rev-vdW-DF2": [-1.7, -2.0, -2.1], "r²SCAN+rVV10": [-1.1, -1.4, -1.7], "optB88-vdW": [-2.1, -2.3, -2.4], "RPBE": [-9.1, -8.0, -7.3], "range": [8.0, 6.6, 5.6], "range_without_RPBE": [1.0, 0.9, 0.7]}}}, "in_rev-vdW-DF2": {"apart": {"CH3OH*": "O to 1 Co", "CH3O*": "O to 1 Co and 1 Si", "H*": "H to 1 Co and 1 Si"}, "along_the_path": {"before": {"eV_against_the_top_on_the_structures_mesh": -0.45, "parting_O5–H6_Å": 0.99, "bonded": "O to 1 Si"}, "top": {"eV_against_the_top_on_the_structures_mesh": 0.0, "parting_O5–H6_Å": 1.33, "bonded": "O to 1 Si; H to 1 Co"}, "after": {"eV_against_the_top_on_the_structures_mesh": -0.96, "parting_O5–H6_Å": 2.65, "bonded": "O to 1 Co and 1 Si; H to 2 Co"}}, "at_the_top": {"bonds_to_the_slab_Å": {"O5–Si(s)": [1.83], "H6–Co(s)": [1.75]}, "own_bonds_Å": {"C1–H2": 1.1, "C1–H3": 1.1, "C1–H4": 1.1, "C1–O5": 1.44}, "bader_charge_e": -0.44, "bader_charges_e": {"C1": 0.44, "H2": 0.02, "H3": 0.04, "H4": 0.03, "O5": -1.19, "H6": 0.22}, "work_function_eV": {"clean": 4.79, "with_it": 4.37}, "d_band_centre_of_the_bonded_atoms_when_clean_eV": -1.34, "largest_move_of_a_slab_atom_Å": 0.11, "wavenumbers_cm-1": "1105i 81 96 131 235 264 419 668 954 1065 1127 1156 1402 1423 1432 2897 2988 3036", "structure_Å": "C1 0.00 0.00 2.66; H2 0.09 -1.03 2.28; H3 -0.63 0.02 3.56; H4 1.01 0.38 2.89; O5 -0.63 0.84 1.67; H6 -1.41 0.16 0.83; Si(s) 0.23 1.23 0.09; Co(s) -1.45 -0.35 -0.84"}}, "notes": ["No barrier was sought between the gas and its adsorbed state."], "doubts": ["Some of these results are doubtful; see the notes after them."], "notes_on_the_results": {"doubts": ["CH3O* has a moment, but r²SCAN+rVV10 would make the whole slab a magnet. So that method ran without spin, and its energy includes rev-vdW-DF2's change with spin, of -0.00 eV."]}, "run_times": ["a search for a fragment's poses with the learned potential PET-MAD (102 atoms): 423 s on 16 vCPUs (AMD EPYC).", "a search for a step's saddles with the learned potential PET-MAD (102 atoms): 1,459 s on 16 vCPUs (AMD EPYC).", "rev-vdW-DF2 search for a saddle and its ends in our DFT code, with the learned potential PET-MAD choosing the steps, 2 runs (102 atoms): 605 to 1,185 s each on 16 vCPUs (AMD EPYC).", "rev-vdW-DF2 relaxation of a slab in our DFT code (96 atoms): 26 s on 16 vCPUs (AMD EPYC).", "rev-vdW-DF2 single point on a slab in our DFT code, with a search for lower electronic states, 3 runs (96 to 102 atoms): 18 to 631 s each on 16 vCPUs (AMD EPYC).", "r²SCAN+rVV10 single point on a slab in our DFT code, with a search for lower electronic states, 2 runs (96 to 102 atoms): 173 to 248 s each on 16 vCPUs (AMD EPYC).", "optB88-vdW single point on a slab in our DFT code, with a search for lower electronic states, 2 runs (96 to 102 atoms): 42 to 72 s each on 16 vCPUs (AMD EPYC).", "RPBE single point on a slab in our DFT code, with a search for lower electronic states, 2 runs (96 to 102 atoms): 36 to 66 s each on 16 vCPUs (AMD EPYC).", "searches for saddles and their ends with a learned potential, and not DFT (102 atoms): 21 s on one shared H100.", "rev-vdW-DF2 force constants of an adsorbate by finite differences in our DFT code (102 atoms): 854 s on 16 vCPUs (AMD EPYC)."]}